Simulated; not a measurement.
{"formula": "RbMgF3", "space_group": "P6_3/mmc", "property": "point defect", "of": {"defect": "interstitial Rb"}, "method": {"name": "DD-RSH-CAM supercell at one k-point, with the atoms held where r²SCAN left them after a search in PBEsol, and corrected for its size", "program": "VASP 6.6.1, with our DFT code for the band gap and the permittivities, and pydefect 0.10.1 for the correction"}, "notes": ["Charges from +1 to −1 were calculated, in a supercell of 90 atoms whose images lie 10.1 Å apart. There, at one mean-value k-point, away from Γ, VASP relaxed seven defect structures with PBEsol, and then, with r²SCAN, the best at each charge that the defect held. A relaxation stops, often at its first step in the second functional, once it is predicted to gain under 4 meV more in the first or 8 meV in the second, and that gain is counted. One that runs out of steps may have up to 50 meV left. The size correction (after Kumagai and Oba) uses a static permittivity of 5.6 to 6.0 by axis.", "Only its likeliest places were calculated, so a lower one may have been missed.", "The remaining notes are on the crystal's structure and ground state.", "The gap of a halide in r²SCAN is typically 25 to 35% too narrow, by our tests."], "caution": "Some of these results are doubtful; see the notes after them.", "structure": {"cell": {"a": 5.827, "c": 14.191}, "sites": [["Rb", "2b", 0, 0, 0.25], ["Rb", "4f", "1/3", "2/3", 0.0977], ["Mg", "2a", 0, 0, 0], ["Mg", "4f", "1/3", "2/3", 0.6528], ["F", "6h", 0.5202, 0.0404, 0.25], ["F", "12k", 0.1659, 0.3318, 0.5797]], "relaxed_in": "r²SCAN", "starting_structure": "a calculated one from the Materials Project"}, "values": {"stable_charges": null, "transition_levels": null}, "ground_state": {"method": "r²SCAN", "program": "our DFT code", "energy_above_hull_meV_per_atom": 0, "magnetic_order": "none"}, "notes_on_the_results": {"notes": ["VASP then ran DD-RSH-CAM on two of the defect's structures and on the perfect cell, with the atoms held. Those are the states that were stable in r²SCAN or might become so, and the hybrid hasn't tested any other charge. The valence-band top is the perfect cell's highest level, moved by r²SCAN's step from its k-point to the true top, and the gap of 13.6 eV is DD-RSH-CAM's by our DFT code. DD-RSH-CAM's share of exact exchange falls from 100% at short range to 48% at long range, which is the inverse of the crystal's electronic permittivity, and is half way between at 0.3 Å.", "Its levels in DD-RSH-CAM aren't settled, since at a charge of 0 a carrier has a wide orbital, which in so small a cell gains up to 0.8 eV too much by exchange with itself.", "Counting from the valence-band top, the study from r²SCAN's energies, in HSE06's gap of 9.3 eV, has (+1/0) not settled.", "These further numbers aren't settled. By DD-RSH-CAM's own states, at +1 and 0, (+1/0) lies 0.77 eV below the conduction-band bottom. The energy of an electron in a wide orbital depends on the cell. At its one k-point, the perfect crystal's lowest empty level lies 0.42 eV above the conduction-band bottom, and the electron gains up to 0.77 eV by exchange with itself.", "Another form of this crystal is 4 meV per atom lower, so this one may be unstable to a distortion that this supercell can't hold."], "on_the_method": {"known_error": "This sort of defect wasn't checked systematically, but donors' levels deeper than 0.1 eV were 0.4 eV from measured ones on average, and anion vacancies' 0.2 eV."}}, "run_times": {"this_property": ["Our DFT code, r²SCAN DFPT permittivity and Born charges with their ground state (30 atoms, 32 k-points, further k-points of its own for the field's response): 23 s on 16 vCPUs (Intel Xeon).", "Our DFT code, RPA@r²SCAN dielectric matrix at one q-point with its ground state (30 atoms, 4 k-points, 1,741 empty bands, 150 eV screening cutoff): 2.5 min on 16 vCPUs (Intel Xeon).", "Our DFT code, DD-RSH-CAM single point (30 atoms, 32 k-points): 2.2 min on 16 vCPUs (Intel Xeon).", "Our DFT code, r²SCAN single point (30 atoms, 32 k-points): 17 s on 4 vCPUs (AMD EPYC).", "Our DFT code, HSE06 single point (30 atoms, 32 k-points): 97 s on 16 vCPUs (AMD EPYC).", "Our DFT code, r²SCAN single point with band energies (30 atoms, 50 k-points, bands at 4 k-points): 20 s on 4 vCPUs (AMD EPYC).", "Our DFT code, r²SCAN DFPT Γ-point phonons, permittivity and Born charges with their ground state (30 atoms, 32 k-points, further k-points of its own for the field's response): 47 s on 16 vCPUs (AMD EPYC).", "pydefect, finite-size charge corrections, 13 runs: 2 to 3 s each on 4 vCPUs, summing to 30 s.", "Its runs, timed or not, include those on the perfect crystal, and the semilocal search for the defect's structures."]}}